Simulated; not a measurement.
{"formula": "TiCu2Zn4", "space_group": "Cmmm", "property": "relaxed structure and formation energy", "method": {"name": "r²SCAN", "program": "dft", "known_error": "On alloys and other crystals with few anions or none in our tests, it missed measured formation enthalpies by 0.05 eV per atom and volumes by 1.5% on average. Its competing phases and elements may have used any of our builds. Put on one zero, their energies agreed within 0.13 meV per atom in nine of ten, but about one magnetic run in fifty ended in another state."}, "notes": ["A learned potential took the relaxation's first steps, and DFT finished it. No distortion of lower symmetry was looked for, except any that an order of spins or orbitals brings, so the crystal may be unstable against one.", "The hull is built from a list of measured and predicted phases of these elements, in the same method. Most of those were relaxed by a learned potential and then loosely by DFT, which in a few left the potential's cell as it was.", "In our tests the cohesive energies of 22 transition metals missed by 0.4 eV per atom on average, and a compound carries its elements' errors in proportion.", "The states at the Fermi level are averaged over about 0.1 eV.", "A label such as Zn1 counts that element's sites, in the structure's order.", "The formation energy is relative to ω-Ti (lower in r²SCAN than its usual form), fcc Cu and hcp Zn.", "Our list of phases has no other structure of this formula, so none was compared.", "r²SCAN can give a metal moments that are too large, or that the real one lacks, and can choose the wrong order."], "caution": "Some of these results are doubtful; see the notes after them.", "values": {"formation_energy_eV_per_atom": -0.093, "energy_above_hull_meV_per_atom": 94, "cohesive_energy_eV_per_atom": 2.72, "band_gap_eV": 0.0, "states_at_fermi_level_per_eV_per_atom": 0.32, "unenhanced_sommerfeld_coefficient_mJ_per_K2_per_mol_of_atoms": 0.75, "density_g_per_cm3": 7.6, "volume_Å3_per_atom": 13.63, "magnetic_order": "antiferromagnetic", "kind_of_order_is_decided_in_this_method": true, "net_moment_μB_per_formula_unit": 0.0, "dimensions_of_bonding": 3, "is_polar": false, "nearest_neighbours_Å": {"Cu–Cu": 2.36, "Cu–Zn": 2.48, "Ti–Ti": 2.75}, "neighbours": {"Ti": "2 Ti at 2.75 Å, 8 Cu at 2.78 Å and 4 Zn at 2.85 Å", "Cu": "3 Cu (1 at 2.36 and 2 at 2.75 Å), 4 Zn (2 at 2.48 and 2 at 2.56 Å) and 4 Ti at 2.78 Å", "Zn1": "2 Cu at 2.56 Å and 10 Zn at 2.63 to 2.78 Å [anticuboctahedron]", "Zn2": "2 Cu at 2.48 Å, 8 Zn (4 at 2.65, 2 at 2.75 and 2 at 2.78 Å) and 2 Ti at 2.85 Å [anticuboctahedron]"}, "lowest_mixture_of_other_formulas": [{"formula": "TiZn2", "space_group": "P6_3/mmc", "share_of_atoms": 0.429, "formation_energy_eV_per_atom": -0.29, "structure_is_from": "the Materials Project"}, {"formula": "Cu5Zn8", "space_group": "I-43m", "share_of_atoms": 0.391, "formation_energy_eV_per_atom": -0.126, "structure_is_from": "the Materials Project"}, {"formula": "Cu3Zn", "space_group": "Pm-3m", "share_of_atoms": 0.18, "formation_energy_eV_per_atom": -0.076, "structure_is_by_analogy": true}], "energy_above_that_mixture_meV_per_atom": 94}, "structure": {"cell": {"a": 4.208, "b": 16.517, "c": 2.745}, "sites": [["Ti", "2a", 0, 0, 0], ["Cu", "4j", 0, 0.4284, 0.5], ["Zn", "4i", 0, 0.2976, 0], ["Zn", "4j", 0, 0.151, 0.5]], "relaxed_in": "r²SCAN", "before_relaxation": {"source": "a calculated one from the Alexandria database", "space_group": "Cmmm", "cell": {"a": 4.268, "b": 16.825, "c": 2.766}, "sites": [["Ti", "2a", 0, 0, 0], ["Cu", "4j", 0, 0.4289, 0.5], ["Zn", "4i", 0, 0.2978, 0], ["Zn", "4j", 0, 0.1497, 0.5]]}}, "notes_on_the_results": {"notes": ["In its magnetic order, a distortion shifts atoms by up to 0.03 Å, which is averaged out in the structure that is given."]}, "run_times": {"relaxation_and_ground_state": ["The learned potential PET-MAD, first guess at the structure, which DFT may not use (7 atoms): 16 s on 4 vCPUs (AMD EPYC).", "r²SCAN single point, 9 runs (7 atoms): from 8 s (96 k-points, spin-polarised) to 23 s (540 k-points, spin-polarised, light settings) on 4 vCPUs, summing to 2.7 min.", "r²SCAN single point, 11 runs (spin-polarised): from 11 s (14 atoms, 200 k-points, light settings) to 50 s (28 atoms, 288 k-points) on 16 vCPUs, summing to 5.0 min.", "r²SCAN relaxation, 3 runs (spin-polarised): from 13 s (7 atoms, 378 k-points, 6 steps) to 84 s (28 atoms, 120 k-points, 5 steps) on 16 vCPUs, summing to 1.9 min.", "r²SCAN single point, 4 runs (spin-polarised, light settings): from 10 s (14 atoms, 200 k-points) to 46 s (28 atoms, 100 k-points) on 16 vCPUs (AMD EPYC), summing to 94 s.", "r²SCAN single point with band energies (28 atoms, 288 k-points, bands at 183 k-points, spin-polarised): 3.4 min on 16 vCPUs (Intel Xeon).", "Together these used 3.3 vCPU-hours."]}}